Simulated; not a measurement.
{"formula": "C10H5Ag2N3O4", "space_group": "Cc", "property": "band gap", "method": {"name": "HSE06, without phonons or spin–orbit coupling, but for the values that name the coupling", "program": "dft", "known_error": "In our tests on 80 compounds of Cu or Ag, HSE06 missed the measured gap by 0.35 eV on average, and was usually too narrow."}, "notes": ["Coordinates of k are in the reciprocal axes of the conventional cell."], "caution": "The crystal's structure or ground state is in some doubt; see the notes after the results.", "structure": {"cell": {"a": 5.039, "b": 19.83, "c": 10.337, "beta": 98.32}, "sites": [["Ag", "4a", 0, 0.0883, 0], ["Ag", "4a", 0.128, 0.275, 0.6564], ["C", "4a", 0.0466, 0.4564, 0.2461], ["C", "4a", 0.0533, 0.3338, 0.3019], ["C", "4a", 0.0624, 0.056, 0.5939], ["C", "4a", 0.1127, 0.248, 0.9904], ["C", "4a", 0.1331, 0.1554, 0.3214], ["C", "4a", 0.16, 0.2292, 0.3374], ["C", "4a", 0.1694, 0.1113, 0.6637], ["C", "4a", 0.3569, 0.2698, 0.4088], ["C", "4a", 0.421, 0.1067, 0.7401], ["C", "4a", 0.4247, 0.0098, 0.1749], ["O", "4a", 0.1791, 0.309, 1.0032], ["O", "4a", 0.2535, 0.1992, 0.0421], ["O", "4a", 0.3329, 0.1179, 0.3755], ["O", "4a", 0.4324, 0.3699, 0.7578], ["N", "4a", 0.1865, 0.004, 0.0982], ["N", "4a", 0.2846, 0.3354, 0.3854], ["N", "4a", 0.4715, 0.2297, 0.7722], ["H", "4a", 0.0216, 0.4413, 0.6785], ["H", "4a", 0.0557, 0.1578, 0.6539], ["H", "4a", 0.2426, 0.4642, 0.303], ["H", "4a", 0.372, 0.4401, 0.0306], ["H", "4a", 0.4823, 0.1472, 0.4282]], "relaxed_in": "r²SCAN+rVV10", "starting_structure": "a measured one from the Crystallography Open Database"}, "values": {"band_gap_eV": 3.25, "gap_type": "indirect", "valence_top_at": "zone-boundary point k = (0.5, 0.5, −0.5)", "conduction_bottom_at": "zone-boundary point k = (0, 1, 0)", "least_direct_gap_eV": 3.3, "least_direct_gap_at": "zone-boundary point k = (0, 1, 0)", "band_gap_with_spin_orbit_eV": 3.23}, "ground_state": {"method": "r²SCAN+rVV10", "program": "dft", "energy_above_hull_meV_per_atom": 222, "band_gap_eV": 2.28, "magnetic_order": "none"}, "notes_on_the_results": {"notes": ["The gap with spin–orbit coupling is HSE06's, less the 0.02 eV that the coupling takes from the gap in r²SCAN on this structure.", "The remaining notes are on the crystal's structure and ground state.", "Its volume ends 6% smaller than in the measured structure from which it began."]}, "run_times": {"this_property": ["HSE06 single point with band energies (48 atoms, 20 k-points, bands at 5 k-points): 61 s on 16 vCPUs (AMD EPYC).", "r²SCAN single point, 2 runs (48 atoms): 10 s (20 k-points) and 20 s (81 k-points) on 16 vCPUs (AMD EPYC).", "r²SCAN single point with band energies, 3 runs (48 atoms, 20 k-points): from 14 s (bands at 9 k-points) to 29 s (bands at 60 k-points) on 16 vCPUs (AMD EPYC), summing to 69 s.", "r²SCAN+SOC single point with band energies (48 atoms, 20 k-points, with a search for the band edges over many further k-points): 2.0 min on 16 vCPUs (AMD EPYC).", "Together these used 74 vCPU-minutes.", "Of these, the runs added for a study of the band edges with spin–orbit coupling (methods run: r²SCAN, r²SCAN+SOC) used 58 vCPU-minutes.", "A calculation may also rest on runs that weren't added for it."]}}